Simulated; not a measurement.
{"formula": "Ba2YTaO6", "space_group": "Fm-3m", "property": "point defect", "of": {"defect": "Pr on Y's site"}, "method": {"name": "HSE06 supercell at one k-point, with the atoms held where r²SCAN left them after a search in PBEsol, and corrected for its size, with the 4f electrons of Pr held in the core, as many as Pr³⁺ has", "program": "VASP 6.6.1, with our DFT code for the band gap and the permittivities, and pydefect 0.10.1 for the correction", "known_error": "This sort of defect wasn't checked systematically, but donors' levels deeper than 0.1 eV were 0.3 eV from measured ones on average, and anion vacancies' 0.5 eV; any level at which the 4f shell of Pr gains or loses an electron is missing, and so is any charge that needs one."}, "notes": ["The 4f electrons of Pr are held in the core, so any band edge, level or trapping that they would bring is left out.", "An electron that might trap itself beside it wasn't sought. This Pr has no valence electron left to give once the defect's charge is 0, so at +2 the further holes are on the host's atoms. Only the nearest neighbours are listed, so longer bonds may be left out.", "In such a compound of Ta, HSE06's gap may be too wide as well as too narrow, and the levels' depths err with it.", "The remaining notes are on the crystal's structure and ground state.", "In a wide-gap oxide of Ti, V, Nb, Ta, Mo or W, the gap in r²SCAN is typically 0 to 15% below the measured edge of absorption, by our tests."], "caution": "Some of these results are doubtful; see the notes after them.", "structure": {"cell": {"a": 8.458}, "sites": [["Ba", "8c", 0.25, 0.25, 0.25], ["Y", "4a", 0, 0, 0], ["Ta", "4b", 0.5, 0.5, 0.5], ["O", "24e", 0.2643, 0, 0]], "relaxed_in": "r²SCAN", "starting_structure": "a calculated one from the Materials Project"}, "values": {"host_band_gap_eV": 4.96, "stable_charges": null, "transition_levels": [{"charges": "+2/0", "above_valence_band_eV": null, "below_conduction_band_eV": null}]}, "ground_state": {"method": "r²SCAN", "program": "our DFT code", "energy_above_hull_meV_per_atom": 0, "magnetic_order": "none"}, "notes_on_the_results": {"notes": ["The perfect crystal gains by a distortion that a defect or a carrier set off in another calculation, so it is probably unstable at 0 K, and these numbers are for the undistorted form.", "Charges from +4 to −2 were calculated, in a supercell of 60 atoms whose images lie 10.4 Å apart. There, at one mean-value k-point, away from Γ, VASP relaxed 21 defect structures with PBEsol, and then, with r²SCAN, the best at each charge that the defect held. A relaxation stops, often at its first step in the second functional, once it is predicted to gain under 4 meV more in the first or 8 meV in the second, and that gain is counted. One that runs out of steps may have up to 50 meV left. The size correction (after Kumagai and Oba) uses a static permittivity of 44.", "VASP then ran HSE06 on three of the defect's structures and on the perfect cell, with the atoms held. Those are the states that were stable in r²SCAN or might become so, and the hybrid hasn't tested any other charge. The valence-band top is the perfect cell's highest level, moved by r²SCAN's step from its k-point to the true top, and the gap of 5.0 eV is HSE06's by our DFT code. These values leave out spin–orbit coupling, which narrows the ground state's gap by 0.07 eV.", "The study in r²SCAN has these doubts. A hole traps itself beside it by 0.59 eV, and in the perfect crystal by 0.47 eV, so the defect hardly binds it, and the energy and levels at a charge of +1 aren't counted. Whether a charge more positive than 0 is stable isn't known, since that turns on an energy that this method can't give. The hybrid ran only on its structures, so a level beside a charge of +1 isn't settled here either.", "As the Fermi level rises through the gap, the defect's charge seems to go from +2 to 0. (+2/0) isn't settled, and came out 0.45 eV above the valence-band top and 4.51 eV below the conduction-band bottom. It takes more than one electron at once, but there the charge +1 lies 0.09 eV higher, so near that a negative U isn't shown. No negative state was found to be stable in the gap.", "Counting from the valence-band top, the study from r²SCAN's energies, in the same gap, has (+2/+1) unsettled at 0.05 eV; (+1/0) at 0.59 eV. That study's energy at a charge of +1 isn't plain r²SCAN's, whose self-interaction tends to spread a carrier. The trapped hole's energy is taken from its orbital, as calculated in the same structure without that carrier. Not all of that study's levels are settled.", "At a charge of 0, it has 6 O at 2.31 to 2.33 Å, where Y had 6 O at 2.24 Å. At a charge of +2, it has 6 O at 2.22 to 2.42 Å, where Y had 6 O at 2.24 Å, and one O atom has moved 1.8 Å off its site, and two O have formed a bond of 1.51 Å.", "At a charge of +2, HSE06 leaves a force of 1.2 eV/Å, net of any in the perfect cell, on an atom, so that state might gain up to some tenths of an eV by relaxing. With self-interaction taken out, the study in r²SCAN traps a hole 0.59 eV from the valence-band top, at a charge of +1. Methods can differ by half an eV or more on such a carrier, even on one structure.", "Another form of this crystal is 1 meV per atom lower, so this one may be unstable to a distortion that this supercell can't hold."]}, "run_times": {"this_property": ["Our DFT code, HSE06 single point (10 atoms, 4×4×4 k-mesh): 15 s on 16 vCPUs (AMD EPYC).", "Our DFT code, r²SCAN single point with band energies (10 atoms, 5×5×5 k-mesh, bands at 4 k-points): 6 s on 4 vCPUs (AMD EPYC).", "Our DFT code, r²SCAN DFPT Γ-point phonons, permittivity and Born charges with their ground state (10 atoms, 4×4×4 k-mesh, further k-points of its own for the field's response): 40 s on 4 vCPUs (Intel Xeon).", "pydefect, finite-size charge corrections, 23 runs: 2 to 3 s each on 4 vCPUs, summing to 50 s.", "Its runs, timed or not, include those on the perfect crystal, and the semilocal search for the defect's structures."]}}